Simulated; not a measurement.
{"formula": "La2IrPd3In2", "space_group": "P3m1", "property": "electric field gradients and quadrupole couplings", "method": {"name": "r²SCAN", "program": "our DFT code", "known_error": "These runs use's own PAW data, which differ from the ground state's."}, "notes": ["The gradients are for atoms at rest. Vzz is the tensor's principal value of largest size. A coupling is the size of eQVzz/h, for the isotope's tabulated quadrupole moment Q (Stone, IAEA, INDC(NDS)-0833, 2021). A site's number counts its element's sites in the structure's order.", "Spin–orbit coupling is left out, which can move the gradients at and beside Ir and In. In our tests it moved some heavy elements' by next to nothing, and Bi's in Bi₂Se₃ by over half."], "values": {"sites": {"La1": {"Vzz_1e21_V_per_m2": -8.48, "asymmetry": 0.0, "isotope": "139La", "quadrupole_coupling_size_MHz": 42.2, "highest_NQR_line_MHz": 9.05}, "La2": {"Vzz_1e21_V_per_m2": -8.19, "asymmetry": 0.0, "isotope": "139La", "quadrupole_coupling_size_MHz": 40.8, "highest_NQR_line_MHz": 8.74}, "Ir": {"Vzz_1e21_V_per_m2": 13.1, "asymmetry": 0.0, "Vzz_axis": "along c (towards a neighbouring La)", "isotope": "191Ir", "quadrupole_coupling_size_MHz": 259, "highest_NQR_line_MHz": 129}, "Pd1": {"Vzz_1e21_V_per_m2": 4.14, "asymmetry": 0.0, "isotope": "105Pd", "quadrupole_coupling_size_MHz": 66.1, "highest_NQR_line_MHz": 19.8}, "Pd2": {"Vzz_1e21_V_per_m2": 1.23, "asymmetry": 0.0, "isotope": "105Pd", "quadrupole_coupling_size_MHz": 19.7, "highest_NQR_line_MHz": 5.9}, "Pd3": {"Vzz_1e21_V_per_m2": 2.75, "asymmetry": 0.0, "isotope": "105Pd", "quadrupole_coupling_size_MHz": 43.8, "highest_NQR_line_MHz": 13.1}, "In1": {"Vzz_1e21_V_per_m2": 16.7, "asymmetry": 0.0, "isotope": "115In", "quadrupole_coupling_size_MHz": 313, "highest_NQR_line_MHz": 52.1}, "In2": {"Vzz_1e21_V_per_m2": 21.1, "asymmetry": 0.0, "isotope": "115In", "quadrupole_coupling_size_MHz": 393, "highest_NQR_line_MHz": 65.5}}}, "structure": {"cell": {"a": 4.631, "c": 9.445}, "sites": [["La", "1a", 0, 0, 0], ["La", "1b", "1/3", "2/3", 0.4854], ["Ir", "1a", 0, 0, 0.3144], ["Pd", "1a", 0, 0, 0.675], ["Pd", "1b", "1/3", "2/3", 0.1596], ["Pd", "1b", "1/3", "2/3", 0.8206], ["In", "1c", "2/3", "1/3", 0.2549], ["In", "1c", "2/3", "1/3", 0.7463]], "relaxed_in": "r²SCAN", "starting_structure": "a calculated one from the Open Quantum Materials Database"}, "ground_state": {"method": "r²SCAN", "program": "our DFT code", "energy_above_hull_meV_per_atom": 49, "magnetic_order": "none"}, "notes_on_the_results": {"notes": ["By Löwdin's projections in our DFT code, Ir's d orbitals hold 8.20 electrons, and dxy + dx²−y² − (dxz + dyz)/2 − dz² is −0.10, with z along the axis of Vzz. These counts move charge from anions to cations, so they compare only between sites with like neighbours, and to about 0.03 electron. A positive imbalance makes Vzz more positive, but uneven p orbitals, which aren't counted, often outweigh it.", "The gradient at Pd1, Pd2 and Pd3 is what is left of large parts that cancel. In our repeats of gradients over 0.3 × 10²¹ V/m² that passed our other checks, our DFT code's and VASP's sizes differed by over a quarter at 3 of 36 sites of Pd.", "The gradient at Ir is less sure than the known error says.", "At La1, La2, Pd1, Pd2, Pd3, In1 and In2, a coarser mesh of k-points may change the gradient by up to a quarter, or by 0.04 × 10²¹ V/m² where it is small."]}, "run_times": {"this_property": ["Our DFT code, r²SCAN single point with electric field gradients (8 atoms, 2,700 k-points): 2.3 min on 4 vCPUs (Intel Xeon).", "Our DFT code, r²SCAN single point with electric field gradients on a coarser k-mesh as a check (8 atoms, 1,344 k-points): 20 s on 4 vCPUs (AMD EPYC).", "Our DFT code, r²SCAN single point (8 atoms, 576 k-points): 29 s on 4 vCPUs (AMD EPYC).", "Together these used 12 vCPU-minutes."]}}